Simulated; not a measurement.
{"material": "amorphous SiO₂/largely crystalline HfO₂ with an oxide layer of 75% Dy and 25% Sm", "family": "dipole layers between amorphous silica and largely crystalline hafnia", "design": {"dopant": "Dy", "codopant": "Sm", "share": 25}, "added_cations_1e14_per_cm2": {"Dy": 5.44, "Sm": 1.81}, "method": "Learned potentials made this structure. NEP89 quenched the two films, and PET-MAD relaxed them, and then, with every mass set to 25 u, melted the middle of the stack at 5000 K, held it at 3200 K for 4.5 ps, cooled it to 1400 K in 9 ps and then to 100 K, and relaxed it. r²SCAN in our DFT code at 500 eV (PAW, Γ point, dipole correction) then relaxed it for up to 12 steps, towards 0.12 eV/Å. Atoms tagged 0 stayed where the potentials put them, and those tagged 2 moved as one body. The undoped stacks' and crystalline oxides' values were calculated beforehand in our DFT code, with the same PAW files. A threshold shift is the vacuum step of a blank, which is the same stack with a layer of HfO₂, less this stack's. The learned potential is poor for open 4f shells, so it melted Y in place of Dy, and only the DFT relaxation tells the two apart. There Dy is trivalent, with its 4f electrons held in the core, so their levels are left out of the gap. The learned potential is poor for open 4f shells, so it melted Y in place of Sm, and only the DFT relaxation tells the two apart. There Sm is trivalent, with its 4f electrons held in the core, so their levels are left out of the gap.", "check_against_measurements": "This method missed its check: for six elements, differences between mean shifts were 0.32 V off, where 0.25 was allowed and predicting no change gives 0.44. That supports a large change's direction, and not its size. The other quantities are unchecked. Measured with Dy alone, in other stacks: about −0.25 V from a 1 nm cap, of which an unknown share reached the interface (Van Elshocht et al., Journal of Vacuum Science and Technology B 27, 209, 2009). No measured shift was compared for Sm.", "limits": "There is no silicon channel, gate metal or fixed charge, and the layer was put at the interface by hand. The potentials have no explicit long-range electrostatics. PET-MAD's energies favour large dipoles more than r²SCAN's do, so it probably exaggerates differences between layers. The slab's free faces can set its gap. The melt's height is fixed by an assumed volume for each oxide, which the added thickness mostly repeats.", "note": "This is one small glass. Its step scatters from glass to glass by 0.6 to 1.2 V, depending on the layer, so only the mean of many is a prediction. A state's shares are as our DFT code divides it among the atoms, and another division would give other shares.", "caution": "Some of these results are doubtful; see the notes after them.", "zero_of_the_shifts": "The blank only adds HfO₂ to HfO₂, which should shift nothing, yet its vacuum step lies 0.26 ± 0.05 V from that of the stack with no layer, for an unknown cause. So the zero of these shifts is unsure by about that much, and those from the blank were mostly more negative than the measured ones.", "threshold_shift_of_all_cells_V": {"mean": -0.396, "standard_error": 0.062, "cells": 128, "mean_from_the_stack_with_no_layer": -0.131}, "r2SCAN": {"vacuum_step_hafnia_less_silica_eV": -0.865, "slab_gap_eV": 3.818, "highest_filled_state_shares": {"O": 0.95, "Si": 0.0, "Hf": 0.05, "Sm": 0.0, "Dy": 0.0}, "lowest_empty_state_shares": {"O": 0.45, "Si": 0.01, "Hf": 0.5, "Sm": 0.01, "Dy": 0.03}, "threshold_shift_V": -0.019, "largest_force_left_eV_per_angstrom": 0.959, "dopants": {"Dy": {"effective_coordination_number": 4.7, "oxygen_bond_angstrom": 2.235, "share_of_its_oxygens_on_Si": 0.48, "share_of_its_oxygens_on_Hf": 0.6}, "Sm": {"effective_coordination_number": 5.77, "oxygen_bond_angstrom": 2.321, "share_of_its_oxygens_on_Si": 0.25, "share_of_its_oxygens_on_Hf": 0.83}}, "Si_O_Si_bridges": 42, "oxygens_on_one_Si": 12, "O_O_bonds": 0}, "structure_from_the_learned_potentials": {"cell_angstrom": [10.5, 10.5, 29.0], "elements": "O Si O O O O Si O O O Si O O Si O O Si Si Si O O Si O O O Si Si O Si O O O Si O O Si Si O O Si O Si O Si O O O O Si Si O O Si O O Si O O Si O O O O O O O Si O O O Si O O O Hf O O O O O Hf O O Hf O O Hf O O O Hf O O O Hf O O O Hf O Hf O O O O O O O O O O O Hf O O Hf Hf Hf O O Hf O O Hf Hf Hf Hf Hf Hf Hf O O O Hf Hf Hf O O O O O O Hf O O Sm Dy O O Dy O O O O O O O Dy O O Dy Dy Dy Sm", "tags": "01001000101100110111010010110011010010011000100000010010000101110110111111221222111211221221211221211122211212222211212222212122211111112111121211111111111111111111", "positions_angstrom": [[7.891, 5.193, 6.227], [9.225, 1.8, 10.319], [6.822, 0.282, 7.957], [1.609, 0.13, 7.908], [1.852, 1.288, 10.203], [0.536, 1.276, 5.786], [8.693, 3.921, 6.892], [8.406, 7.182, 7.929], [0.304, 1.948, 15.879], [0.491, 7.145, 7.821], [8.881, 4.684, 10.0], [7.742, 1.911, 9.755], [2.058, 3.404, 5.278], [9.74, 7.282, 8.867], [9.749, 6.07, 9.991], [7.237, 9.178, 9.853], [4.563, 2.6, 8.166], [5.717, 7.156, 13.486], [3.669, 3.876, 10.665], [9.481, 3.368, 10.879], [5.439, 8.671, 7.661], [8.656, 9.332, 10.643], [3.94, 5.146, 5.139], [1.858, 6.798, 5.548], [2.973, 5.054, 9.799], [4.308, 0.776, 5.837], [5.972, 5.66, 10.846], [6.376, 8.598, 13.851], [6.03, 9.64, 8.811], [7.02, 7.79, 5.754], [4.08, 7.256, 13.448], [1.305, 4.696, 13.891], [7.302, 1.797, 8.223], [9.81, 8.724, 9.606], [4.41, 7.724, 5.393], [0.564, 7.515, 6.225], [6.64, 9.181, 15.353], [9.622, 7.086, 5.597], [4.414, 2.258, 5.089], [2.015, 1.686, 11.881], [9.193, 0.372, 11.097], [1.221, 1.483, 8.71], [6.127, 2.892, 8.264], [3.434, 6.524, 5.875], [8.323, 1.535, 17.644], [3.928, 3.719, 7.212], [5.436, 10.142, 5.48], [4.317, 1.161, 7.429], [8.194, 6.815, 6.348], [3.628, 3.622, 5.623], [8.135, 2.38, 6.939], [5.976, 8.121, 16.393], [0.884, 2.815, 6.207], [3.536, 6.479, 7.485], [10.143, 1.574, 9.005], [1.424, 10.497, 6.286], [8.848, 4.271, 8.452], [2.868, 0.084, 5.549], [5.616, 8.594, 6.044], [0.691, 1.939, 12.703], [0.703, 9.109, 5.967], [7.406, 4.996, 10.548], [2.851, 3.125, 11.856], [4.844, 10.146, 9.746], [10.112, 3.799, 6.118], [3.981, 2.656, 9.649], [3.645, 6.418, 9.111], [1.507, 2.741, 7.723], [4.969, 4.488, 11.438], [8.733, 8.485, 11.974], [3.014, 7.739, 14.612], [5.247, 6.266, 9.529], [7.892, 6.763, 17.86], [9.901, 4.576, 15.741], [10.095, 0.668, 22.382], [8.348, 10.051, 22.095], [10.019, 0.68, 20.186], [6.596, 9.729, 23.907], [8.346, 7.328, 21.903], [8.343, 2.078, 21.896], [7.939, 5.02, 19.247], [1.399, 8.643, 19.433], [9.345, 3.554, 19.332], [4.845, 8.582, 23.484], [4.793, 8.977, 19.105], [0.011, 10.284, 14.6], [1.344, 8.584, 23.488], [1.344, 4.805, 22.098], [3.824, 3.561, 19.305], [4.844, 10.052, 22.092], [8.344, 3.329, 23.482], [0.47, 6.765, 17.575], [8.346, 4.803, 22.095], [3.111, 6.3, 20.168], [6.216, 5.982, 16.596], [3.096, 2.037, 23.851], [3.1, 7.288, 23.86], [8.222, 2.012, 14.924], [6.595, 5.917, 22.386], [4.839, 4.273, 16.364], [9.239, 0.641, 15.96], [1.468, 7.64, 14.056], [4.843, 4.804, 22.096], [6.592, 7.289, 23.855], [6.594, 2.037, 23.849], [3.155, 1.183, 20.244], [9.868, 6.044, 20.201], [4.841, 7.329, 21.9], [5.127, 1.427, 17.863], [4.843, 2.078, 21.895], [10.091, 2.035, 23.854], [1.344, 10.053, 22.095], [3.094, 0.668, 22.38], [1.342, 7.331, 21.905], [6.172, 6.764, 11.993], [8.374, 1.787, 19.694], [8.346, 8.581, 23.486], [2.01, 2.894, 20.057], [3.094, 9.73, 23.908], [1.341, 2.08, 21.898], [4.843, 3.329, 23.481], [10.096, 9.728, 23.911], [10.092, 7.286, 23.864], [9.345, 7.828, 17.058], [10.094, 5.919, 22.389], [0.972, 10.384, 18.717], [1.343, 3.331, 23.484], [6.597, 0.666, 22.38], [3.094, 5.919, 22.388], [0.906, 5.905, 15.406], [9.96, 9.732, 17.545], [6.766, 3.298, 19.675], [6.673, 0.759, 20.257], [4.885, 7.242, 19.827], [1.119, 6.711, 19.613], [5.134, 1.988, 19.743], [6.594, 4.477, 23.909], [2.038, 4.32, 16.432], [6.534, 6.089, 20.252], [1.172, 1.995, 18.626], [7.296, 4.429, 17.338], [10.094, 4.476, 23.911], [3.411, 4.81, 17.794], [3.093, 4.477, 23.911], [2.983, 6.509, 15.705], [4.428, 9.885, 17.22], [6.493, 2.388, 16.45], [3.404, 9.186, 15.173], [2.713, 0.306, 12.341], [2.085, 0.544, 14.991], [1.559, 4.654, 18.954], [2.97, 7.687, 9.799], [6.092, 0.138, 15.742], [2.291, 10.479, 17.226], [6.14, 6.015, 14.569], [3.449, 2.135, 14.756], [8.278, 9.214, 15.569], [10.074, 3.171, 14.112], [9.677, 7.081, 15.273], [4.785, 6.282, 18.008], [2.99, 9.682, 10.411], [9.91, 8.521, 13.698], [3.382, 4.121, 14.483], [0.107, 3.536, 17.469]]}, "structure_after_r2SCAN": {"cell_angstrom": [10.5, 10.5, 29.0], "elements": "O Si O O O O Si O O O Si O O Si O O Si Si Si O O Si O O O Si Si O Si O O O Si O O Si Si O O Si O Si O Si O O O O Si Si O O Si O O Si O O Si O O O O O O O Si O O O Si O O O Hf O O O O O Hf O O Hf O O Hf O O O Hf O O O Hf O O O Hf O Hf O O O O O O O O O O O Hf O O Hf Hf Hf O O Hf O O Hf Hf Hf Hf Hf Hf Hf O O O Hf Hf Hf O O O O O O Hf O O Sm Dy O O Dy O O O O O O O Dy O O Dy Dy Dy Sm", "tags": "01001000101100110111010010110011010010011000100000010010000101110110111111221222111211221221211221211122211212222211212222212122211111112111121211111111111111111111", "positions_angstrom": [[7.891, 5.193, 6.227], [9.276, 1.834, 10.533], [6.822, 0.282, 7.957], [1.609, 0.13, 7.908], [2.06, 1.206, 10.1], [0.536, 1.276, 5.786], [8.693, 3.921, 6.892], [8.406, 7.182, 7.929], [0.138, 2.479, 15.438], [0.491, 7.145, 7.821], [8.757, 4.75, 9.978], [7.857, 1.876, 9.722], [2.058, 3.404, 5.278], [9.74, 7.282, 8.867], [9.695, 6.088, 9.993], [7.208, 9.1, 9.78], [4.563, 2.6, 8.166], [5.534, 7.657, 13.128], [3.575, 3.986, 10.624], [9.216, 3.518, 10.99], [5.439, 8.671, 7.661], [8.597, 9.279, 10.575], [3.94, 5.146, 5.139], [1.858, 6.798, 5.548], [2.84, 5.131, 9.768], [4.308, 0.776, 5.837], [5.852, 5.778, 10.771], [6.267, 9.058, 13.497], [6.03, 9.64, 8.811], [7.02, 7.79, 5.754], [3.928, 8.056, 12.858], [1.183, 4.997, 13.42], [7.302, 1.797, 8.223], [9.793, 8.751, 9.554], [4.41, 7.724, 5.393], [0.564, 7.515, 6.225], [6.528, 9.656, 14.999], [9.622, 7.086, 5.597], [4.414, 2.258, 5.089], [1.853, 1.786, 11.661], [9.087, 0.288, 11.168], [1.221, 1.483, 8.71], [6.127, 2.892, 8.264], [3.434, 6.524, 5.875], [8.183, 2.097, 17.274], [3.928, 3.719, 7.212], [5.436, 10.142, 5.48], [4.317, 1.161, 7.429], [8.194, 6.815, 6.348], [3.628, 3.622, 5.623], [8.135, 2.38, 6.939], [5.884, 8.581, 16.04], [0.884, 2.815, 6.207], [3.536, 6.479, 7.485], [10.242, 1.682, 9.239], [1.424, 10.497, 6.286], [8.848, 4.271, 8.452], [2.868, 0.084, 5.549], [5.616, 8.594, 6.044], [0.281, 2.071, 11.968], [0.703, 9.109, 5.967], [7.272, 5.104, 10.483], [2.687, 3.224, 11.76], [4.869, 10.159, 9.782], [10.112, 3.799, 6.118], [4.031, 2.778, 9.664], [3.548, 6.473, 9.088], [1.507, 2.741, 7.723], [4.807, 4.678, 11.48], [8.588, 8.32, 11.829], [2.844, 8.209, 14.133], [5.147, 6.247, 9.415], [7.735, 7.227, 17.496], [9.676, 5.054, 15.102], [9.83, 1.131, 22.021], [8.082, 10.515, 21.734], [9.767, 1.143, 19.84], [6.33, 10.193, 23.546], [8.081, 7.792, 21.542], [8.077, 2.542, 21.535], [7.736, 5.526, 18.938], [1.213, 9.047, 19.046], [9.102, 4.025, 19.081], [4.579, 9.046, 23.123], [4.619, 9.431, 18.865], [-0.11, 10.822, 14.285], [1.078, 9.047, 23.127], [1.078, 5.269, 21.737], [3.546, 3.986, 18.912], [4.579, 10.516, 21.732], [8.078, 3.793, 23.121], [0.299, 7.152, 17.206], [8.08, 5.267, 21.734], [2.858, 6.725, 19.841], [6.0, 6.46, 16.28], [2.83, 2.5, 23.49], [2.834, 7.752, 23.499], [8.062, 2.465, 14.53], [6.329, 6.38, 22.026], [4.657, 4.704, 16.055], [9.081, 1.141, 15.601], [1.326, 8.104, 13.522], [4.577, 5.268, 21.735], [6.326, 7.752, 23.494], [6.328, 2.501, 23.488], [2.864, 1.627, 19.865], [9.591, 6.52, 19.816], [4.575, 7.793, 21.539], [4.988, 1.923, 17.526], [4.577, 2.542, 21.534], [9.826, 2.499, 23.493], [1.078, 10.517, 21.734], [2.829, 1.131, 22.02], [1.076, 7.795, 21.544], [6.033, 7.046, 11.735], [8.129, 2.268, 19.351], [8.081, 9.045, 23.125], [1.706, 3.333, 19.66], [2.828, 10.193, 23.547], [1.076, 2.544, 21.537], [4.578, 3.793, 23.12], [9.831, 10.192, 23.55], [9.826, 7.75, 23.503], [9.226, 8.283, 16.732], [9.828, 6.383, 22.028], [0.754, 10.832, 18.447], [1.077, 3.795, 23.123], [6.331, 1.13, 22.019], [2.828, 6.383, 22.027], [0.749, 6.291, 14.858], [9.79, 10.206, 17.203], [6.516, 3.782, 19.322], [6.425, 1.237, 19.902], [4.618, 7.666, 19.478], [0.88, 7.127, 19.251], [4.909, 2.493, 19.401], [6.328, 4.941, 23.548], [1.799, 4.85, 16.035], [6.274, 6.548, 19.879], [0.858, 2.468, 18.218], [7.146, 4.909, 16.98], [9.828, 4.94, 23.55], [3.184, 5.229, 17.411], [2.827, 4.941, 23.55], [2.894, 6.84, 15.01], [4.282, 10.332, 16.928], [6.311, 2.867, 16.085], [3.166, 9.548, 14.94], [2.478, 0.549, 12.495], [1.941, 0.971, 14.831], [1.318, 5.098, 18.597], [2.944, 7.767, 9.788], [5.968, 0.609, 15.37], [2.096, 10.948, 16.985], [5.723, 6.51, 14.256], [3.328, 2.556, 14.587], [8.161, 9.695, 15.196], [9.888, 3.537, 13.577], [9.619, 7.605, 14.939], [4.488, 6.771, 17.606], [3.18, 9.599, 10.794], [9.793, 9.037, 13.384], [3.262, 4.508, 14.125], [-0.26, 4.083, 17.043]]}, "notes_on_the_results": {"known_limit": "Where our DFT code holds a lanthanide's 4f shell in the core, it uses pslibrary's PAW files with an added f projector. That projector was set by agreement with VASP, so a repeat in VASP isn't wholly independent. "}, "run_times": ["melt and quench of 2 cells with the learned potential PET-MAD, 64 runs (164 atoms): 2,102 to 5,793 s each on 4 vCPUs (AMD EPYC, Intel Xeon).", "r²SCAN relaxation in our DFT code, 128 runs (164 atoms): 162 to 1,256 s each on 16 vCPUs (AMD EPYC, Intel Xeon).", "HSE06 single point in our DFT code, 4 runs (164 atoms): 432 to 1,277 s each on 16 vCPUs (AMD EPYC, Intel Xeon)."]}